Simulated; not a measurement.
{"series": "Selective deposition: each precursor, with no inhibitor, on two surfaces. The first is bare Mo(110), and the second is amorphous Si₃N₄ with 4.3 F and 4.3 NH per nm²", "what_changes": "the precursor", "about": "These values are gathered from the members' own records, and the series may have further members that aren't given here. A pair of members is compared in the methods that have both. The methods disagree on it if two put it in opposite orders, each by more than any stated margin, and it's otherwise too close to tell if one is within that margin. Signs are counted likewise. A percentage is null where the mean size is within the margin. Agreement between methods doesn't show that they're right.", "quantities": [{"quantity": "log₁₀ of the precursor's uptake on the first surface over that on the second, at 250 °C", "methods_and_checks": ["Plane-wave PAW DFT, on periodic slabs. Learned potentials quenched any glass and proposed the poses and paths, and r²SCAN+rVV10 refined the lowest, so it gives the structures, bond lengths and charges. The other functionals' energies are single points on those structures, with hybrids only where the slab has a gap. A lower pose or path may exist, and only a few sorts of first reaction were searched. Rates are by transition-state theory, with the precursor at 10 Pa, and some vibrations only estimated. They can't exceed the collisions, so methods that reach that limit agree whatever their barriers. The precursor's uptake is how often an empty site gains it for at least a second. Where the bound molecule stays that long, every collision is assumed to count, less any that a calculated saddle before that state turns back. Otherwise it's the collisions times the chance of its likeliest reaction that leaves its central atom there. It has a range where a product can fall back or carry that atom off, or where the whole molecule, if it ignored its neighbours, would fill most sites but leaves within a second, as the further step that uses that state up takes a second or no time. Where r²SCAN+rVV10 has a by-product leave within that second, its calculated exit is the further step, and gives no range. A method that gives a member such a range has no value for it, so the tallies leave it out, and can overstate the agreement. An H that splits off on a metal is assumed not to return. rev-vdW-DF2 and optB88-vdW are close kin, so their agreement shows little. A star marks what is bound to the surface, and ·H a molecule or ligand that has taken up a hydrogen. This method's transition states missed our check against measurements: r²SCAN+rVV10 put 18 of 19, mostly of small molecules on silicon and metals, lower against the gas than experiments do, and was off by 0.38 eV on average (76% of their mean size, or 3.7 decades in a rate at 250 °C), and rev-vdW-DF2 by 0.30 eV (59%). A second check judged r²SCAN+rVV10's mean errors by pass marks that we fixed beforehand. Its measurements are mostly of small molecules, and its desorptions mostly of weakly bound ones, near 200 K. The 55 free-energy barriers to desorption from metals were 22% off, mostly too high, which passes, but is no better than guessing one value for all (rev-vdW-DF2 was 30% off, mostly too low, and misses). Without Au and Ag r²SCAN+rVV10's error is 32%, which would miss. The 31 on bare oxides and graphite were 18% off, which passes (rev-vdW-DF2 was 29% off, and misses). The 20 prefactors of desorption were 1.5 decades off, mostly too high, which only just passes, but is no better than guessing one value for all. The 16 free-energy barriers to a first reaction on metals were 26% off, mostly too low, which misses (rev-vdW-DF2 was 26% off, mostly too low, and misses). The 14 free-energy barriers to a layer's decomposition on metals were 51% off, mostly too high, which misses, and is no better than guessing one value for all (rev-vdW-DF2 was 50% off, and misses). The worst was four times too high, in a perfect layer that left its fragments no free site, and 3 more layers gave no value. The 10 chances that a precursor reacts at a collision were 4.2 decades off, too high in 8, which misses, and is no better than guessing one value for all (rev-vdW-DF2 was 4.0 decades off, too high in 8, and misses). About half of those references are our estimates from the dose that saturates a face, whereas the calculation is for its best site. The 12 chances that H₂ or CH₄ reacts at a collision with a metal were 1.6 decades off, too high in 12, which passes (rev-vdW-DF2 was 1.0 decades off, too high in 10, and passes). The 43 full layers' densities were 27% off, which misses. On metals the outcome was right for 42 of 43 molecules that react on heating, and 18 of 27 that leave whole, which misses. Another 5 of its slowest cases hadn't ended. No rate was checked for a precursor of Mo, Ru or Hf, on a native oxide, or for any precursor on a layer. Such calculations failed our test of whether they predict a measured selectivity. A kinetic rule, which we fixed beforehand, turned their energies into a call of growth on one surface, on the other, or with no selectivity. It was right for 22 of 50 published cases (44%), where always saying “no selectivity” is right for 25. Of the 25 selective cases it got 6 and had 3 backwards, and it called 9 of the other 25 selective. Where all the functionals agreed it was right for 19 of 38. On 24 further cases it got 11, as does that same guess. This tests the slabs, the energies and that rule together, and says nothing of any one energy's accuracy. The simpler comparisons of rates that are given here weren't tested themselves, and neither they nor the methods' agreement should be read as a forecast of whether or where a film grows. Each surface is one small, ideal patch, which is taken to stay as it is. A rate is that of the most reactive site that was found, however scarce, so a face with few such sites can seem as reactive as one with many. Steps, grain boundaries, dirt, later reactions, the precursor's decomposition in the gas and the growth of nuclei are left out, so a ratio of first steps' rates isn't a film's selectivity."], "members": [{"member": "Mo(CO)₆ [hexacarbonylmolybdenum]", "note": "By r²SCAN+rVV10, on Mo(110) the precursor binds by 5.4 eV and stays, and is assumed to be taken up at every collision, which is an upper limit, as any barrier on its way in is left out. On Mo(110) its bound state already has a bond far longer than in the gas, and so is partly reacted. On fluorinated Si₃N₄ the precursor is taken up by reacting (Mo(CO)₆ → Mo(CO)₅* + CO), at about 10^-8 s⁻¹. Its calculated uptake is at least tenfold faster on Mo(110) by all 3 methods. Its binding on Mo(110) has these doubts. The bound molecule has a bond far longer than in the gas (Mo–C, by 22%), so it's only loosely called whole.", "r²SCAN+rVV10": 11.9, "rev-vdW-DF2": 13.2, "optB88-vdW": 10.6}, {"member": "MoCl₅ [molybdenum pentachloride]", "note": "By r²SCAN+rVV10, on Mo(110) the precursor binds by 6.8 eV and stays, and is assumed to be taken up at every collision, which is an upper limit, as any barrier on its way in is left out. On fluorinated Si₃N₄ the precursor is taken up by reacting (N–H* + MoCl₅ → N–MoCl₄* + HCl), at about 10^0 s⁻¹, or at about 10^4 s⁻¹ if the product of another path (MoCl₅ → MoCl₄* + Cl*, opening one of the face's Si–N bonds), which can fall back, is used up at once. Its calculated uptake is left undecided between the two by r²SCAN+rVV10 and optB88-vdW, but at least tenfold faster on Mo(110) by rev-vdW-DF2. It's over 1 s⁻¹ on both by r²SCAN+rVV10 and optB88-vdW. Its binding on Mo(110) has these doubts. The search for poses also met a reacted state (MoCl₅ → MoCl₃* + Cl* + Cl*) at about -7.7 eV in r²SCAN+rVV10, below the bound molecule and every product on the surface that is given. No path to it is given, so the molecule may be held more firmly than these values and rates suggest."}, {"member": "MoF₆ [molybdenum hexafluoride]", "note": "By r²SCAN+rVV10, on Mo(110) the precursor binds by 3.4 eV and stays, and is assumed to be taken up at every collision, which is an upper limit, as any barrier on its way in is left out. On fluorinated Si₃N₄ the precursor is taken up by reacting (MoF₆ → MoF₅* + F*, opening one of the face's Si–N bonds), at about 10^-2 s⁻¹, or at about 10^4 s⁻¹ if that product, which can fall back, is used up at once. On fluorinated Si₃N₄ DFT didn't search for a barrier on the way to that path's start, so the rate may be too high. Its calculated uptake is left undecided between the two by all 3 methods. Its reaction on fluorinated Si₃N₄ has these doubts. Its path starts from a shallow minimum 0.35 eV above the bound molecule in r²SCAN+rVV10, so a molecule that has settled needs at least that much. "}]}, {"quantity": "the precursor's binding energy on the first clean surface less that on the second, in eV, which is negative where the first binds it more strongly"}]}